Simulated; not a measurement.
{"formula": "Cd3BeSe4", "space_group": "P-43m", "property": "dielectric response", "method": {"name": "r²SCAN perturbation theory for the field, and r²SCAN+rVV10 finite displacements for the vibrations, at 0 K", "program": "dft", "known_error": "In our tests against measurements, in r²SCAN, electronic permittivities of main-group and closed-shell compounds were typically 4% too high (65 crystals), and static ones under 20 were 4% off (85, mostly measured at room temperature)."}, "notes": ["The indices and the reflectance, at normal incidence, hold well below the gap and above the vibrations, and the polarisability is by Clausius and Mossotti's relation.", "Tensors have x along a and y in the plane of a and b, and a Born tensor is that of the atom at its site's listed position, with a row for each direction of the field.", "The listed frequencies are harmonic, at Γ and transverse, with each degenerate set given once. Stability away from Γ wasn't calculated.", "The static permittivity is for a cell that keeps its shape, so it leaves out any part from a piezoelectric strain.", "The remaining notes are on the crystal's structure and ground state.", "The gap in r²SCAN+rVV10 is typically 20 to 30% too narrow, by our tests."], "values": {"static_permittivity": 9.61, "electronic_permittivity": 6.31, "ionic_permittivity": 3.3, "refractive_index": 2.51, "principal_refractive_indices": [2.512, 2.512, 2.512], "birefringence": 0.0, "reflectance_below_the_gap": 0.185, "electronic_polarisability_Å3_per_formula_unit": 30.6, "static_permittivity_tensor": [[9.61, 0, 0], [0, 9.61, 0], [0, 0, 9.61]], "electronic_permittivity_tensor": [[6.31, 0, 0], [0, 6.31, 0], [0, 0, 6.31]], "born_charges_e": [{"site": "Cd", "mean": 2.21, "tensor": [[1.83, 0, 0], [0, 2.4, 0], [0, 0, 2.4]]}, {"site": "Be", "mean": 1.79}, {"site": "Se", "mean": -2.11, "tensor": [[-2.11, -0.15, -0.15], [-0.15, -2.11, -0.15], [-0.15, -0.15, -2.11]]}], "infrared_active_frequencies_cm-1": [69, 167, 177, 425], "permittivity_that_each_adds": [0.33, 2.16, 0.22, 0.59], "other_optical_frequencies_cm-1": [42, 185, 188, 195], "highest_polar_longitudinal_frequency_cm-1": 446}, "structure": {"cell": {"a": 5.855}, "sites": [["Cd", "3c", 0, 0.5, 0.5], ["Be", "1a", 0, 0, 0], ["Se", "4e", 0.2238, 0.2238, 0.2238]], "relaxed_in": "r²SCAN+rVV10", "starting_structure": "a calculated one from the Alexandria database"}, "ground_state": {"method": "r²SCAN+rVV10", "program": "dft", "energy_above_hull_meV_per_atom": 37, "magnetic_order": "none"}, "notes_on_the_results": {"notes": ["Of the 3.30 that the ions add to the mean permittivity, 2.16 comes from the vibration at 167 cm⁻¹ (kinetic energy 60% Cd and 40% Se), 0.59 from that at 425 cm⁻¹ (95% Be) and 0.33 from that at 69 cm⁻¹ (64% Cd and 33% Se). The polar vibrations' mean frequency, weighted by what each adds and taken over inverse squares, is 145 cm⁻¹.", "The lowest optical vibration's kinetic energy is 69% Cd and 31% Se, and the highest one's 95% Be."]}, "run_times": {"this_property": ["r²SCAN+rVV10 finite-difference Γ-point phonons with their ground state (8 atoms, 5×5×5 k-mesh): 35 s on 16 vCPUs (AMD EPYC).", "r²SCAN DFPT permittivity and Born charges with their ground state (8 atoms, 5×5×5 k-mesh, further k-points of its own for the field's response): 50 s on 4 vCPUs (Intel Xeon 6975P-C).", "Together these used 13 vCPU-minutes."]}}